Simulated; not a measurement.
{"formula": "CuNi9O10", "space_group": "P-1", "property": "infrared spectrum", "method": {"name": "r²SCAN+U (U = 2.4 eV on Ni), from the harmonic vibrations at Γ and the Born charges, with those charges from Berry phases, and with the electronic permittivity in HSE06", "program": "dft", "known_error": "In our tests of r²SCAN on 200 measured infrared and Raman lines of 41 crystals, half of the frequencies were within 1.6% and nine in ten within 7%, soft ones worst, but no intensity was compared with a measurement; none of those tests was on a magnet."}, "notes": ["In our tests HSE06's electronic permittivity was 5% below the measured one in MnO, and 7 to 25% below PBEsol+U's in four oxides.", "By symmetry, the optical modes are 27Ag, seen in Raman spectra alone; and 30Au, seen in infrared spectra alone.", "Only a few kinds of bond are examined in naming a mode's motion, so it may also stretch others.", "The lines are at their harmonic, transverse frequencies. Stability away from Γ wasn't calculated. Intensities are areas, averaged over directions and for a mole of the formula as it's written. A relative one has the largest as 100, and is null where symmetry forbids the line. Only the main shares of the kinetic energy are given.", "The remaining notes are on the crystal's structure and ground state.", "r²SCAN binds monovalent Cu in oxides too weakly against divalent Cu and the metal, by about 0.1 eV for each Cu atom in our test against measurement. So it makes Cu₂O unstable against CuO and Cu, though the real one is stable.", "r²SCAN+U can choose the wrong magnetic order, or give one to a crystal that really has none."], "caution": "The crystal's structure or ground state is in some doubt; see the notes after the results.", "values": {"infrared_active_lines": 30, "strongest_line_cm-1": 389, "its_intensity_km_per_mol": 3387, "total_intensity_km_per_mol": 11201, "highest_polar_longitudinal_frequency_cm-1": 604, "lines": [{"frequency_cm-1": 159, "symmetry": "Au", "relative_intensity": 0, "raman_active": false, "kinetic_energy": "Ni 50%, Cu 42%"}, {"frequency_cm-1": 164, "symmetry": "Ag", "relative_intensity": null, "raman_active": true, "kinetic_energy": "Ni 85%, O 15%"}, {"frequency_cm-1": 172, "symmetry": "Au", "relative_intensity": 0, "raman_active": false, "kinetic_energy": "Ni 46%, Cu 43%"}, {"frequency_cm-1": 181, "symmetry": "Au", "relative_intensity": 0, "raman_active": false, "kinetic_energy": "Cu 51%, Ni 43%"}, {"frequency_cm-1": 184, "symmetry": "Ag", "relative_intensity": null, "raman_active": true, "kinetic_energy": "Ni 81%, O 19%"}, {"frequency_cm-1": 189, "symmetry": "Ag", "relative_intensity": null, "raman_active": true, "kinetic_energy": "Ni 91%"}, {"frequency_cm-1": 189, "symmetry": "Au", "relative_intensity": 0, "raman_active": false, "kinetic_energy": "Ni 64%, Cu 31%"}, {"frequency_cm-1": 193, "symmetry": "Au", "relative_intensity": 0, "raman_active": false, "kinetic_energy": "Ni 95%"}, {"frequency_cm-1": 193, "symmetry": "Ag", "relative_intensity": null, "raman_active": true, "kinetic_energy": "Ni 93%"}, {"frequency_cm-1": 199, "symmetry": "Au", "relative_intensity": 0, "raman_active": false, "kinetic_energy": "Ni 88%"}, {"frequency_cm-1": 201, "symmetry": "Au", "relative_intensity": 0, "raman_active": false, "kinetic_energy": "Ni 92%"}, {"frequency_cm-1": 202, "symmetry": "Ag", "relative_intensity": null, "raman_active": true, "kinetic_energy": "Ni 98%"}, {"frequency_cm-1": 206, "symmetry": "Ag", "relative_intensity": null, "raman_active": true, "kinetic_energy": "Ni 95%"}, {"frequency_cm-1": 208, "symmetry": "Au", "relative_intensity": 0, "raman_active": false, "kinetic_energy": "Ni 98%"}, {"frequency_cm-1": 214, "symmetry": "Au", "relative_intensity": 0, "raman_active": false, "kinetic_energy": "Ni 80%, Cu 15%"}, {"frequency_cm-1": 218, "symmetry": "Ag", "relative_intensity": null, "raman_active": true, "kinetic_energy": "Ni 93%"}, {"frequency_cm-1": 225, "symmetry": "Ag", "relative_intensity": null, "raman_active": true, "kinetic_energy": "Ni 95%"}, {"frequency_cm-1": 225, "symmetry": "Au", "relative_intensity": 0, "raman_active": false, "kinetic_energy": "Ni 89%"}, {"frequency_cm-1": 254, "symmetry": "Au", "relative_intensity": 0, "raman_active": false, "kinetic_energy": "Ni 72%, Cu 23%"}, {"frequency_cm-1": 262, "symmetry": "Au", "relative_intensity": 0, "raman_active": false, "kinetic_energy": "Ni 91%"}, {"frequency_cm-1": 264, "symmetry": "Ag", "relative_intensity": null, "raman_active": true, "kinetic_energy": "Ni 88%"}, {"frequency_cm-1": 266, "symmetry": "Ag", "relative_intensity": null, "raman_active": true, "kinetic_energy": "Ni 61%, O 39%"}, {"frequency_cm-1": 275, "symmetry": "Ag", "relative_intensity": null, "raman_active": true, "kinetic_energy": "Ni 92%"}, {"frequency_cm-1": 275, "symmetry": "Au", "relative_intensity": 0, "raman_active": false, "kinetic_energy": "Ni 84%"}, {"frequency_cm-1": 284, "symmetry": "Ag", "relative_intensity": null, "raman_active": true, "kinetic_energy": "Ni 66%, O 34%"}, {"frequency_cm-1": 294, "symmetry": "Au", "relative_intensity": 0, "raman_active": false, "kinetic_energy": "Ni 84%"}, {"frequency_cm-1": 301, "symmetry": "Ag", "relative_intensity": null, "raman_active": true, "kinetic_energy": "Ni 94%"}, {"frequency_cm-1": 321, "symmetry": "Au", "relative_intensity": 2, "raman_active": false, "kinetic_energy": "Ni 93%"}, {"frequency_cm-1": 330, "symmetry": "Ag", "relative_intensity": null, "raman_active": true, "kinetic_energy": "O 99%", "motion": "stretches Ni–O"}, {"frequency_cm-1": 350, "symmetry": "Au", "relative_intensity": 11, "raman_active": false, "kinetic_energy": "O 96%", "motion": "stretches Ni–O"}, {"frequency_cm-1": 350, "symmetry": "Ag", "relative_intensity": null, "raman_active": true, "kinetic_energy": "O 98%", "motion": "stretches Ni–O"}, {"frequency_cm-1": 353, "symmetry": "Au", "relative_intensity": 72, "raman_active": false, "kinetic_energy": "O 82%, Ni 17%", "motion": "stretches Ni–O"}, {"frequency_cm-1": 357, "symmetry": "Au", "relative_intensity": 7, "raman_active": false, "kinetic_energy": "O 91%", "motion": "stretches Ni–O"}, {"frequency_cm-1": 364, "symmetry": "Ag", "relative_intensity": null, "raman_active": true, "kinetic_energy": "O 94%", "motion": "stretches Ni–O"}, {"frequency_cm-1": 377, "symmetry": "Ag", "relative_intensity": null, "raman_active": true, "kinetic_energy": "O 91%", "motion": "stretches Ni–O"}, {"frequency_cm-1": 386, "symmetry": "Au", "relative_intensity": 0, "raman_active": false, "kinetic_energy": "O 94%", "motion": "stretches Ni–O"}, {"frequency_cm-1": 389, "symmetry": "Au", "relative_intensity": 100, "raman_active": false, "kinetic_energy": "O 80%, Ni 17%", "motion": "stretches Ni–O"}, {"frequency_cm-1": 392, "symmetry": "Ag", "relative_intensity": null, "raman_active": true, "kinetic_energy": "O 94%", "motion": "stretches Ni–O"}, {"frequency_cm-1": 393, "symmetry": "Ag", "relative_intensity": null, "raman_active": true, "kinetic_energy": "O 91%", "motion": "stretches Ni–O"}, {"frequency_cm-1": 397, "symmetry": "Au", "relative_intensity": 8, "raman_active": false, "kinetic_energy": "O 92%", "motion": "stretches Ni–O"}, {"frequency_cm-1": 401, "symmetry": "Ag", "relative_intensity": null, "raman_active": true, "kinetic_energy": "O 93%", "motion": "stretches Ni–O"}, {"frequency_cm-1": 404, "symmetry": "Au", "relative_intensity": 30, "raman_active": false, "kinetic_energy": "O 88%", "motion": "stretches Ni–O"}, {"frequency_cm-1": 406, "symmetry": "Au", "relative_intensity": 5, "raman_active": false, "kinetic_energy": "O 89%", "motion": "stretches Ni–O"}, {"frequency_cm-1": 410, "symmetry": "Au", "relative_intensity": 79, "raman_active": false, "kinetic_energy": "O 82%, Ni 17%", "motion": "stretches Ni–O"}, {"frequency_cm-1": 422, "symmetry": "Ag", "relative_intensity": null, "raman_active": true, "kinetic_energy": "O 93%", "motion": "stretches Ni–O"}, {"frequency_cm-1": 422, "symmetry": "Au", "relative_intensity": 11, "raman_active": false, "kinetic_energy": "O 88%", "motion": "stretches Ni–O"}, {"frequency_cm-1": 436, "symmetry": "Ag", "relative_intensity": null, "raman_active": true, "kinetic_energy": "O 94%", "motion": "stretches Ni–O"}, {"frequency_cm-1": 447, "symmetry": "Au", "relative_intensity": 2, "raman_active": false, "kinetic_energy": "O 93%", "motion": "stretches Ni–O"}, {"frequency_cm-1": 484, "symmetry": "Au", "relative_intensity": 0, "raman_active": false, "kinetic_energy": "O 96%", "motion": "stretches Ni–O"}, {"frequency_cm-1": 484, "symmetry": "Ag", "relative_intensity": null, "raman_active": true, "kinetic_energy": "O 97%", "motion": "stretches Ni–O"}, {"frequency_cm-1": 503, "symmetry": "Ag", "relative_intensity": null, "raman_active": true, "kinetic_energy": "O 96%", "motion": "stretches Ni–O"}, {"frequency_cm-1": 506, "symmetry": "Au", "relative_intensity": 0, "raman_active": false, "kinetic_energy": "O 95%", "motion": "stretches Ni–O"}, {"frequency_cm-1": 515, "symmetry": "Ag", "relative_intensity": null, "raman_active": true, "kinetic_energy": "O 96%", "motion": "stretches Ni–O"}, {"frequency_cm-1": 522, "symmetry": "Au", "relative_intensity": 0, "raman_active": false, "kinetic_energy": "O 99%", "motion": "stretches Ni–O"}, {"frequency_cm-1": 524, "symmetry": "Ag", "relative_intensity": null, "raman_active": true, "kinetic_energy": "O 98%", "motion": "stretches Ni–O"}, {"frequency_cm-1": 525, "symmetry": "Au", "relative_intensity": 0, "raman_active": false, "kinetic_energy": "O 95%", "motion": "stretches Ni–O"}, {"frequency_cm-1": 543, "symmetry": "Ag", "relative_intensity": null, "raman_active": true, "kinetic_energy": "O 100%", "motion": "stretches Ni–O"}]}, "structure": {"cell": {"a": 5.111, "b": 5.928, "c": 6.589, "alpha": 102.6, "beta": 97.57, "gamma": 105.79}, "sites": [["Cu", "1a", 0, 0, 0], ["Ni", "1c", 0, 0.5, 0], ["Ni", "2i", 0.2, 0.9004, 0.4004], ["Ni", "2i", 0.2018, 0.4017, 0.3992], ["Ni", "2i", 0.3971, 0.2959, 0.8013], ["Ni", "2i", 0.4002, 0.796, 0.7998], ["O", "2i", 0.0973, 0.4475, 0.6988], ["O", "2i", 0.1001, 0.9492, 0.7015], ["O", "2i", 0.2918, 0.8568, 0.097], ["O", "2i", 0.3158, 0.3713, 0.1069], ["O", "2i", 0.4986, 0.2472, 0.4988]], "relaxed_in": "r²SCAN+U (U = 2.4 eV on Ni)", "starting_structure": "a calculated one from the Materials Project"}, "ground_state": {"method": "r²SCAN+U", "program": "dft", "energy_above_hull_meV_per_atom": 26, "magnetic_order": "ferrimagnetic", "kind_of_order_is_decided_in_this_method": false}, "notes_on_the_results": {"notes": ["The Born charges, as means over directions and each element's atoms, are 2.16 for Cu, 2.20 for Ni and −2.19 for O.", "The remaining notes are on the crystal's structure and ground state.", "The magnetic order is undecided, since the lowest states are too close to rank with confidence.", "The gap depends on the order: in r²SCAN+U and on the same k-points, another state, with opposed spins and no net moment, has a gap that is 0.06 eV wider.", "The crystal has moments on Cu, which has no U, and in our tests on such compounds the gap in r²SCAN+U was typically a third of HSE06's."]}, "run_times": {"this_property": ["r²SCAN+U finite-difference Γ-point phonons with their ground state (20 atoms, 144 k-points, spin-polarised): 16 min on 16 vCPUs (AMD EPYC).", "r²SCAN+U single point with Berry-phase polarisation, 61 runs (20 atoms, 336 k-points, spin-polarised): 40 s to 5.9 min each on 16 vCPUs, summing to 3.1 h.", "HSE06 single point (20 atoms, 60 k-points, spin-polarised): 66 s on 16 vCPUs (AMD EPYC).", "HSE06 DFPT permittivity and Born charges with their ground state (20 atoms, 60 k-points, further k-points of its own for the field's response, spin-polarised): 33 min on 32 vCPUs (Intel Xeon).", "Together these used 72 vCPU-hours."]}}